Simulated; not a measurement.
{"formula": "LiGaRh4O8", "space_group": "F-43m", "property": "orbital make-up of the electronic states", "method": {"name": "r²SCAN, with Löwdin's projections of the states", "program": "our DFT code", "known_error": "In our tests on 61 crystals, our DFT code and VASP agreed within 0.05 eV on a centre and 1 point on a share nine times in ten, but another choice of orbitals often changes a share by 10 to 60% of itself, and typically moves a centre by 0.1 eV, or by 0.3 for an early metal's d and 0.7 for a metal's p."}, "notes": ["Our DFT code projects the states on free atoms' orbitals, made orthogonal by Löwdin's method, and our own script averages over energy, so counts and shares are approximate.", "A shell's centre is the mean energy of the middle 80% of its filled states, over all its element's atoms, and its marks are the means around their 10% and 90% points. Its count includes its share of the bonds, so a formally empty shell has one too.", "What a shell has below the lowest energy that is counted, as in the 2s bands of N, O and F, is left out, so its count can be short.", "Energies are from the valence-band top, and states are counted down to −12 eV, or −17 for Ga 4s. A shell may have gaps between its marks, so its centre is a mean and needn't be a level. Weight in a distant band can pull a mark far out, and the centre too.", "The shares of the highest filled and the lowest empty state are means over any states that are degenerate with them. Those within 0.3 eV can differ, since a flatter band nearby can outweigh that state.", "The rest of the states lies in shells that aren't named, such as most elements' outer s, or in no orbital, as between the atoms. Most metals' empty p shells aren't projected on, so their neighbours' counts and shares take in part of that weight.", "The remaining notes are on the crystal's structure and ground state.", "In our tests on compounds of Rh, Ir, Pd, Pt or Au with oxygen or a halogen, the gap in r²SCAN was typically 30 to 50% narrower than HSE06's, which may itself be too wide."], "structure": {"cell": {"a": 8.472}, "sites": [["Li", "4a", 0, 0, 0], ["Ga", "4c", 0.25, 0.25, 0.25], ["Rh", "16e", 0.6269, 0.6269, 0.6269], ["O", "16e", 0.3792, 0.3792, 0.3792], ["O", "16e", 0.8637, 0.8637, 0.8637]], "relaxed_in": "r²SCAN", "starting_structure": "a calculated one from the Materials Cloud three-dimensional crystals database, as copied in the data set Massive Atomic Diversity"}, "values": {"filled_shells": {"Ga 4s": {"electrons_per_atom": 0.6, "centre_eV": -7.29, "lower_mark_eV": -8.6, "upper_mark_eV": -1.6}, "Ga 4p": {"electrons_per_atom": 0.7, "centre_eV": -5.8, "lower_mark_eV": -7.2, "upper_mark_eV": -1.7}, "Rh 4d": {"electrons_per_atom": 7.3, "centre_eV": -2.33, "lower_mark_eV": -6.3, "upper_mark_eV": -0.2}, "O 2p": {"electrons_per_atom": 4.9, "centre_eV": -4.79, "lower_mark_eV": -6.8, "upper_mark_eV": -1.7}}, "shares_within_0.3_eV_of_the_valence_band_top_percent": {"Rh 4d": 73, "O 2p": 25, "the rest": 2}, "shares_within_0.3_eV_of_the_conduction_band_bottom_percent": {"Rh 4d": 54, "O 2p": 19, "Ga 4s": 11, "the rest": 15}, "shares_of_the_highest_filled_state_percent": {"Rh 4d": 65, "O 2p": 34, "the rest": 1}, "shares_of_the_lowest_empty_state_percent": {"Rh 4d": 55, "O 2p": 17, "Ga 4s": 12, "the rest": 17}}, "ground_state": {"method": "r²SCAN", "program": "our DFT code", "energy_above_hull_meV_per_atom": 11, "magnetic_order": "none"}, "run_times": {"this_property": ["Our DFT code, r²SCAN single point with density of states (14 atoms, 5×5×5 k-mesh, 12×12×12 k-mesh for the density of states): 17 s on 16 vCPUs (AMD EPYC)."]}}